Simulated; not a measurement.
{"formula": "Hf(HPO4)2·H2O", "space_group": "P2_1/c", "property": "point defect", "of": {"defect": "H vacancy", "site": ["H", "4e", 0.3251, 0.77, 0.3305]}, "method": {"name": "r²SCAN+rVV10 supercell at one k-point, searched from several starting structures in PBEsol, corrected for its size, and set against HSE06's band edges", "program": "VASP 6.6.1, with our DFT code for the band edges and the permittivity, and pydefect 0.10.1 for the correction", "known_error": "This sort of defect wasn't checked systematically, but donors' levels deeper than 0.1 eV were 0.4 eV from measured ones on average, and anion vacancies' 0.6 eV, and localised holes were up to 0.8 eV too deep; formation energies were 0.5 eV off for Schottky and Frenkel pairs, nearly all in halides, and a like calculation of neutral oxygen vacancies was 0.8 eV off."}, "notes": ["The remaining notes are on the crystal's structure and ground state.", "The gap in r²SCAN+rVV10 is typically 20 to 30% too narrow, by our tests."], "caution": "Some of these results are doubtful; see the notes after them.", "structure": {"cell": {"a": 8.872, "b": 5.125, "c": 16.065, "beta": 111.76}, "sites": [["Hf", "4e", 0.2412, 0.2498, 0.4892], ["H", "4e", 0.16, 0.1012, 0.2437], ["H", "4e", 0.2073, 0.6189, 0.2508], ["H", "4e", 0.3251, 0.77, 0.3305], ["H", "4e", 0.4286, 0.7416, 0.7302], ["P", "4e", -0.0057, 0.7502, 0.3845], ["P", "4e", 0.4779, 0.757, 0.6074], ["O", "4e", 0.0476, 0.0296, 0.9112], ["O", "4e", 0.0933, 0.2416, 0.7207], ["O", "4e", 0.1243, 0.1554, 0.5737], ["O", "4e", 0.138, 0.5642, 0.9068], ["O", "4e", 0.2719, 0.722, 0.7658], ["O", "4e", 0.3336, 0.5785, 0.5622], ["O", "4e", 0.3704, 0.1668, 0.908], ["O", "4e", 0.437, 0.0377, 0.5737], ["O", "4e", 0.4769, 0.2459, 0.7893]], "relaxed_in": "r²SCAN+rVV10", "starting_structure": "a calculated one from the Materials Project"}, "values": {"host_band_gap_eV": 7.67, "stable_charges": null, "transition_levels": [{"charges": "+2/+1", "above_valence_band_eV": null, "below_conduction_band_eV": null}, {"charges": "+1/0", "above_valence_band_eV": null, "below_conduction_band_eV": null}, {"charges": "0/-1", "above_valence_band_eV": 2.34, "below_conduction_band_eV": 5.34, "kind": "hole localised at the defect"}], "formation_energy_with_fermi_level_at_valence_band_top_eV": {"+2": -0.58, "+1": null, "0": 1.28, "-1": 3.62}, "formation_energy_with_fermi_level_in_mid_gap_eV": -0.22, "growth_for_these_energies": {"favours_the_defect": "most", "chemical_potentials_from_elements_at_0_K_eV": {"H": -1.1}, "in_equilibrium_with": ["O₂ gas at 1000 K and 1 bar", "solid HfP₂O₇ from the Materials Project"]}, "opposite_growth": {"chemical_potentials_from_elements_at_0_K_eV": {"H": -0.71}, "in_equilibrium_with": ["H₂ gas at 1000 K and 1 bar"], "adds_to_formation_energy_eV": 0.39}, "unpaired_electrons": {"+2": 1, "+1": 0, "0": 1, "-1": 0}, "capture_of_a_carrier": {"charge_before": 0, "captures": "electron", "zero_phonon_line_eV": 5.34, "relaxation_energy_eV": 1.53, "mean_phonon_energy_meV": 113, "huang_rhys_factor": null, "classical_barrier_to_nonradiative_capture_eV": 2.37, "emission_peak_if_radiative_eV": 3.81, "emission_width_at_300_K_eV": 0.99}}, "ground_state": {"method": "r²SCAN+rVV10", "program": "our DFT code", "energy_above_hull_meV_per_atom": 0, "magnetic_order": "none"}, "notes_on_the_results": {"notes": ["Charges from +3 to −1 were calculated, in a supercell of 128 atoms whose images lie 10.2 Å apart. There, at one mean-value k-point, away from Γ, VASP relaxed about 22 defect structures with PBEsol, and then, with r²SCAN+rVV10, the best at each charge that the defect held. A relaxation stops, often at its first step in the second functional, once it is predicted to gain under 4 meV more in the first or 8 meV in the second, and that gain is counted. One that runs out of steps may have up to 50 meV left. The size correction (after Kumagai and Oba) uses a static permittivity of 5.3 to 7.5 by axis. Of three sites it is on the one that is lowest at a charge of −1, by 0.05 and 0.19 eV in PBEsol. Its other charges were started only there, and on another site its levels may differ. Of the four sites that H has, only three were calculated.", "Aligned by the mean electrostatic potential, HSE06's valence-band top lies 0.85 eV below r²SCAN+rVV10's, and its conduction-band bottom 0.52 eV above r²SCAN+rVV10's, whose gap is 6.31 eV with the supercell's settings. These values leave out spin–orbit coupling, which narrows the ground state's gap by 0.05 eV. Unless it is said below, a deep level stays put while those edges move, so its depth changes by that edge's shift.", "The charges' crossing (+2/−1) lies 1.40 eV above the valence-band top. At the level (0/−1) the hole is localised on a single O (one with 1 P neighbour). Its energy is taken from the orbital that it empties, in the distorted cell with that orbital filled, since r²SCAN would spread it out, and moves with the valence-band top from r²SCAN to HSE06.", "At a charge of −1, its nearest O (at first 0.97 Å away) moves about 0.2 Å outwards. At a charge of +2, with one unpaired electron and 93% of the atoms' spin on two O, one H atom nearby moves 1.6 Å away from the site, and then has 1 O at 0.98 Å, while 3 other H atoms move 0.9 to 1.0 Å, and two O have formed a bond of 1.34 Å. At a charge of 0 the defect has the localised hole. 79% of its orbital is on one O, with 12% on another O nearby. The first O's bond to P, of 1.50 Å, lengthens by 0.09 Å. Farther out, two H at 1.79 to 3.19 Å move most, by 0.60 to 0.63 Å outwards.", "At a charge of +1 it or the atoms near it can rearrange, but the best such structure that was found misses being stable by 0.48 eV where it comes nearest: one H atom nearby moves 1.9 Å, and then has 1 O at 1.03 Å, and two O have formed a bond of 1.47 Å.", "At a charge of 0 the defect can capture an electron from the conduction-band bottom, which frees 5.34 eV. The atoms then move, by 3.9 amu^½ Å in mass-weighted distance, and give 1.53 eV to phonons, so the emission peaks at 3.81 eV. Of that relaxation, 0.36 eV is the correction for the cell's size, mostly for the ions' polarisation beyond it. The motion and its forces are only those within the cell. By the forces that set off that motion, the phonons' mean energy is 113 meV, and so the Huang–Rhys factor is 14. That makes the band 0.98 eV wide at half its height in the cold, and 0.99 eV at 300 K. The two states' parabolas cross 2.4 eV up, which is the classical barrier to capture without light. Any error in HSE06's gap passes into these energies. Stiff modes rule the phonons' mean energy, and far softer ones the atoms' motion, so that Huang–Rhys factor can't be trusted. The electron is taken from its band's edge, though by this method it first traps itself in this crystal, by 0.97 eV, which would lower the zero-phonon line by as much. In our tests in GaN, this method's emission peaks were 0.15 to 0.9 eV too low.", "Where this defect's charge is +2, an atom has left its site, or a carrier lies some way off, so the defect has no clear centre. The size correction's point charge is then put at whichever of several places, among the defect's parts, makes the correction largest. One point charge describes so extended a defect only roughly, so that energy and its levels are less sure.", "The closed shell at a charge of +1 came out unstable beside a stable open one, from whose structure it wasn't started. So a lower form or spin of it may have been missed, and its energy and levels aren't settled. By this method a hole also traps itself in the perfect crystal, by 1.36 eV, so no more than the rest of its depth binds it to the defect.", "These numbers aren't settled, and are only for information. The charges that came out stable are +2, 0 and −1. With the Fermi level at the valence-band top, the formation energy came out at 0.83 eV at a charge of +1. Counted from the valence-band top, the runs put the level (+2/0) at 0.93 eV.", "H₂ and O₂ are taken as no richer than at 1000 K and 1 bar, and all else is at 0 K. With the Fermi level less than 0.29 eV above the valence-band top, or less than 4.06 eV below the conduction-band bottom, its energy is below zero, so it would form until it had pushed the Fermi level back.", "Only the nearest neighbours are listed, so longer bonds may be left out. HSE06 often makes so wide a gap too narrow, by a few tenths of an eV or, in the widest, by over 2 eV, so levels may lie further from one edge or both than is given, and one just inside the true gap may be missed. The edges' error also passes into the formation energies of charged states, and of those with a shallow or localised carrier.", "At positive charges the search also started with the atom that has lost its H bonded to a neighbouring one. The sites were compared without such starts, which only the reported one had. Where that left a charge with several likely forms, r²SCAN+rVV10 relaxed each, and chose among them. A lower form that none of the starts leads to isn't ruled out."]}, "run_times": {"this_property": ["Our DFT code, r²SCAN single point, 2 runs (64 atoms): 12 s (18 k-points) and 21 s (60 k-points) on 16 vCPUs (AMD EPYC).", "Our DFT code, r²SCAN single point with band energies, 3 runs (64 atoms): from 10 s (30 k-points, bands at 4 k-points) to 25 s (18 k-points, bands at 21 k-points) on 16 vCPUs (AMD EPYC), summing to 55 s.", "Our DFT code, HSE06 single point with band energies (64 atoms, 8 k-points, bands at 1 k-point): 4.8 min on 16 vCPUs (AMD EPYC).", "Our DFT code, r²SCAN DFPT Γ-point phonons, permittivity and Born charges with their ground state (64 atoms, 18 k-points): 85 min on 16 vCPUs (AMD EPYC).", "pydefect, finite-size charge corrections, 27 runs: 2 to 10 s each on 4 vCPUs, summing to 96 s.", "Its runs, timed or not, include those on the perfect crystal, and any on an element, but not those behind its hull of competing phases."]}}